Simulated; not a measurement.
{"formula": "MgRuRhSb", "space_group": "F-43m", "property": "orbital make-up of the electronic states", "method": {"name": "r²SCAN, with Löwdin's projections of the states", "program": "our DFT code", "known_error": "In our tests on 61 crystals, our DFT code and VASP agreed within 0.05 eV on a centre and 1 point on a share nine times in ten, but another choice of orbitals often changes a share by 10 to 60% of itself, and typically moves a centre by 0.1 eV, or by 0.3 for an early metal's d and 0.7 for a metal's p."}, "notes": ["Our DFT code projects the states on free atoms' orbitals, made orthogonal by Löwdin's method, and our own script averages over energy, so counts and shares are approximate.", "A shell's centre is the mean energy of the middle 80% of its filled states, over all its element's atoms, and its marks are the means around their 10% and 90% points. Its count includes its share of the bonds, so a formally empty shell has one too.", "Energies are from the Fermi level, and states are counted down to −12 eV, or −17 for Sb 5s and Sb 5p. A shell may have gaps between its marks, so its centre is a mean and needn't be a level. Weight in a distant band can pull a mark far out, and the centre too.", "Densities of states are of both spins, and are converged to about 5%, except beside narrow peaks and in dips. Those at the Fermi level are averaged over about 0.1 eV, so beside a steep edge they take in its tail.", "The rest of the states lies in shells that aren't named, such as most elements' outer s, or in no orbital, as between the atoms. Most metals' empty p shells aren't projected on, so their neighbours' counts and shares take in part of that weight.", "These states are calculated without spin–orbit coupling, which would split Sb 5p."], "values": {"filled_shells": {"Ru 4d": {"electrons_per_atom": 7.9, "centre_eV": -2.68, "lower_mark_eV": -5.3, "upper_mark_eV": -1.3}, "Rh 4d": {"electrons_per_atom": 8.7, "centre_eV": -3.32, "lower_mark_eV": -5.5, "upper_mark_eV": -1.7}, "Sb 5s": {"electrons_per_atom": 1.5, "centre_eV": -11.54, "lower_mark_eV": -12.2, "upper_mark_eV": -7.8}, "Sb 5p": {"electrons_per_atom": 3.4, "centre_eV": -5.52, "lower_mark_eV": -7.1, "upper_mark_eV": -2.6}}, "states_at_the_fermi_level_per_eV_per_atom": 0.41, "mean_states_per_eV_per_atom_in_ranges_from_the_fermi_level": {"−1.5 to 0 eV": 0.29, "−0.3 to 0 eV": 0.23, "0 to 0.3 eV": 0.75, "0 to 1.5 eV": 0.58}, "shares_at_the_fermi_level_percent": {"Ru 4d": 45, "Rh 4d": 32, "Sb 5p": 12, "Sb 5s": 3, "the rest": 8}, "states_at_the_fermi_level_per_eV_per_atom_of_its_element": {"Ru 4d": 0.75, "Rh 4d": 0.53, "Sb 5s": 0.044, "Sb 5p": 0.2}}, "structure": {"cell": {"a": 6.267}, "sites": [["Mg", "4a", 0, 0, 0], ["Ru", "4c", 0.25, 0.25, 0.25], ["Rh", "4d", 0.75, 0.75, 0.75], ["Sb", "4b", 0.5, 0.5, 0.5]], "relaxed_in": "r²SCAN", "starting_structure": "a calculated one from the Alexandria database"}, "ground_state": {"method": "r²SCAN", "program": "our DFT code", "energy_above_hull_meV_per_atom": 59, "magnetic_order": "none"}, "notes_on_the_results": {"notes": ["Within 1.5 eV of the Fermi level the density of states, per eV and atom and averaged over about 0.1 eV, is highest (1.05) at +0.30 eV. It stays above half of that from +0.08 to +0.78 eV. Within 1.5 eV of the Fermi level it is lowest (0.15) at −0.30 eV."]}, "run_times": {"this_property": ["Our DFT code, r²SCAN single point with density of states (4 atoms, 10×10×10 k-mesh, 18×18×18 k-mesh for the density of states): 17 s on 4 vCPUs (AMD EPYC)."]}}